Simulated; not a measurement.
{"formula": "BaCuP", "space_group": "P6_3/mmc", "property": "surface energy and work function", "of": {"face": "(1 0 -1 2)", "termination": "CuP, with 2 Ba at 0.48 Å beneath it as cut"}, "method": {"name": "r²SCAN on a slab", "program": "dft", "known_error": "In our r²SCAN tests, work functions were 0.2 eV too low on average and up to 0.7 (37 faces of 16 crystals), and five elements' mean surface energies within 21% of measurement; compounds' are untested."}, "notes": ["Those differ slightly, which adds to the error of any difference between the runs, and can by itself fail a check.", "The surface stress is rough: in our test on one face of a metal, it went from 0.8 to 1.9 N/m with the mesh and the thickness.", "The cut breaks 12.2 Ba–Cu (3.34 Å), 12.2 Ba–P (3.34 Å) and 4.1 Cu–P (2.42 Å) bonds per nm², for the two new faces together.", "The slab is bare and stoichiometric. A learned potential (PET-OMat) chose its cut and starting positions, from which r²SCAN relaxed it. A reconstruction may have been missed, and no other thickness was tried."], "caution": "The crystal's structure or ground state is in some doubt; see the notes after the results.", "values": {"surface_energy_J_per_m2": 0.64, "work_function_eV": 2.57, "tensile_surface_stress_averaged_over_directions_N_per_m": 0.3, "outer_atoms_move_out_from_slab_middle_A": {"Cu": -0.37, "P": -0.22}}, "structure": {"cell": {"a": 4.189, "c": 9.21}, "sites": [["Ba", "2a", 0, 0, 0], ["Cu", "2c", "1/3", "2/3", 0.25], ["P", "2d", "1/3", "2/3", 0.75]], "relaxed_in": "r²SCAN", "starting_structure": "a calculated one from the Materials Project", "slab": {"atoms": 30, "thickness_A": 14.2, "surface_cell": {"a": 4.19, "b": 11.73, "gamma": 90.0}}}, "ground_state": {"method": "r²SCAN", "program": "dft", "energy_above_hull_meV_per_atom": 0, "magnetic_order": "none"}, "notes_on_the_results": {"notes": ["The remaining notes are on the crystal's structure and ground state.", "Learned potentials relaxed some other structures of this formula and put them higher, and DFT didn't calculate them, so one may still be lower."]}, "run_times": {"this_property": ["The learned potential PET-OMat, first guess at the structure, which DFT may not use (6 atoms): 11 s on 4 vCPUs (Intel Xeon).", "The learned potential PET-OMat, screening and relaxations of candidate slabs, 3 runs (at most 112 atoms): from 21 s (1 face) to 2.3 min (13 faces) on 16 vCPUs (Intel Xeon), summing to 3.1 min.", "r²SCAN relaxation in a fixed cell, 3 runs (cell with vacuum): from 29 s (24 atoms, 45 k-points, 5 steps) to 61 s (24 atoms, 36 k-points, 5 steps) on 16 vCPUs (AMD EPYC), summing to 2.4 min.", "r²SCAN single point, 3 runs: from 24 s (12 atoms, 832 k-points) to 65 s (24 atoms, 78 k-points, cell with vacuum) on 16 vCPUs (AMD EPYC), summing to 2.1 min.", "r²SCAN single point, 2 runs (6 atoms): 56 s (1,404 k-points) and 87 s (1,495 k-points) on 4 vCPUs (AMD EPYC).", "r²SCAN single point (24 atoms, 104 k-points, cell with vacuum): 80 s on 16 vCPUs (AMD EPYC).", "r²SCAN single point with band energies (24 atoms, 78 k-points, bands at 21 k-points, cell with vacuum): 82 s on 16 vCPUs (AMD EPYC).", "Together these used 2.9 vCPU-hours.", "These runs were for 3 cuts of its faces together."]}}